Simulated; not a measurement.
{"subject": "Segregation of As in place of Si, at charge +1, to the Σ13 (510)[001] symmetric tilt boundary of Si (diamond)", "series": ["Guests in place of Si at the Σ13 (510)[001] symmetric tilt boundary of Si (diamond), in which the guest or its charge changes", "As in place of Si, at charge +1, at the grain boundaries of Si (diamond), in which the boundary changes"], "method": "Plane-wave PAW r²SCAN, at a cutoff of 390 eV, with no spin–orbit coupling, zero-point energy or entropy. The periodic cell has 232 sites and one guest for every 1.51 nm² of the boundary, 10.9 Å from its images. Its size is fixed, and its second boundary is 15.7 Å away. The learned potential PET-MAD proposed forms at the boundary from 72 starts, and another from 150 more. r²SCAN relaxed 15 of those forms, mostly the likeliest to be lowest, and then 9 distortions of its lowest. The perfect crystal, in a cell of 216 sites, was searched likewise. Throughout, the perfect crystal included, the guest replaces one Si atom. It may prefer another sort of site, which isn't compared here. A guest beside a vacancy wasn't tried, and a large one may lie lower there. Relaxations ran to 0.015 eV/Å, looser than the program's default, on 4 k-points with a Gaussian smearing of 0.01 eV. Each energy is a single point, with a search for lower electronic states, extrapolated to no smearing. The other cells' meshes are about as dense. The other methods are such single points on r²SCAN's lowest structures, scaled to their own volume of Si: HSE06 (300 eV, lengths × 0.999), DD-PBE0 (300 eV, lengths × 1.0024) and PBEsol (300 eV, lengths × 0.9978). DD-PBE0 is the dielectric-dependent hybrid, with 8.5% of exact exchange, from r²SCAN's ε∞ of the crystal. The hybrids' search is the program's lighter one, without its test of stability. The cell's charge is fixed, on a uniform background. No energy or level is corrected for its images, whose effect only partly cancels between sites, and the boundary has no space charge of its own. Levels are one-electron energies, averaged over the k-points and counted from the perfect crystal's valence edge in the same method. Up to four near the gap are listed, if they lie in it or have a fifth of their weight near the guest. Neighbours are an element's atoms up to 1.25 times as far as its nearest. A segregation energy is a form's energy less that of the guest's lowest form in the perfect crystal, so a negative one means that the boundary binds it. For that, the perfect crystal's form was copied to places in the middle of a grain of the same cell and relaxed there, and their mean is the zero. The other methods take one copy, and are corrected by how far that lies from the mean in r²SCAN. Whether the guest would dissolve or precipitate isn't tested.", "known_errors": "In our tests on 11 cases in semiconductors, twice the area moved the lowest segregation energy by 0.02 eV on average (5% of the mean size, and at most 0.15 eV). Harder searches on other potentials found a form over 0.05 eV lower, in the bulk or at the boundary, in none of 20 random cases.", "lab_check": "Too few measurements could be compared to pass or fail our segregation energies in semiconductors. The mean error of r²SCAN was 0.62 eV for 3 enthalpies in polycrystalline Si (52% of their size, with all of ours too weakly bound). The median of three of our higher-energy boundaries stood for a polycrystal.", "clean_boundary": {"method": "r²SCAN", "crystal": "diamond", "sigma": 13, "disorientation_deg": 22.62, "energy_J_m2": 0.705, "excess_volume_A": 0.25, "work_of_separation_J_m2": 2.79, "roomiest_hole_radius_A": 2.68, "roomiest_hole_radius_in_the_bulk_A": 2.36, "repeat_in_coincidence_cells": 1, "found_by": "A search of 2,244 trials on interatomic potentials, ranked by the learned PET-MAD, varied the grains' slide, the boundary's number of atoms and its repeat, at the crystal's composition. r²SCAN relaxed the lowest candidates, and this is the lowest of those that ended soundly, or the simplest that ties with it. Another form lies within 3% of its energy.", "parted_faces": "That work of separation is to the faces that its cut leaves. "}, "gap_of_the_perfect_crystal_eV": {"r²SCAN": 0.77, "HSE06": 1.13, "DD-PBE0": 0.99, "PBEsol": 0.47}, "in_the_perfect_crystal": [{"form": "in place of Si", "r²SCAN": {"site_without_the_guest": {"neighbours": "4 Si at a mean 2.36 Å", "Voronoi_volume_A3": 20.2}, "guest_to_neighbours_A": {"Si": [2.42, 2.42, 2.42, 2.42]}, "guest_Voronoi_volume_A3": 21.5, "largest_move_of_the_host_A": 0.07, "guest_Bader_charge_e": -1.21, "levels": []}}], "in_a_grains_middle": [{"form": "in place of Si", "r²SCAN": {"site_without_the_guest": {"neighbours": "4 Si at a mean 2.35 Å", "Voronoi_volume_A3": 20.0}, "guest_to_neighbours_A": {"Si": [2.4, 2.41, 2.43, 2.43]}, "guest_Voronoi_volume_A3": 21.3, "largest_move_of_the_host_A": 0.07, "guest_Bader_charge_e": -1.22, "levels": [], "copies_from_their_mean_eV": [-0.02, -0.01, -0.01, 0.01, 0.02, 0.02]}, "HSE06": {"levels": []}}], "at_the_boundary": [{"form": "in place of Si, 0.9 Å from the plane", "such_places_per_nm2": 2.65, "r²SCAN": {"site_without_the_guest": {"neighbours": "4 Si at a mean 2.35 Å", "Voronoi_volume_A3": 20.3}, "guest_to_neighbours_A": {"Si": [2.37, 2.39, 2.42, 2.47]}, "guest_Voronoi_volume_A3": 21.4, "largest_move_of_the_host_A": 0.08, "guest_Bader_charge_e": -1.22, "levels": [], "segregation_energy_eV": -0.19}, "HSE06": {"levels": []}}, {"form": "in place of Si, 2.4 Å from the plane (the tightest site)", "such_places_per_nm2": 2.65, "r²SCAN": {"site_without_the_guest": {"neighbours": "4 Si at a mean 2.35 Å", "Voronoi_volume_A3": 19.3}, "guest_to_neighbours_A": {"Si": [2.36, 2.37, 2.42, 2.48]}, "guest_Voronoi_volume_A3": 20.5, "largest_move_of_the_host_A": 0.08, "guest_Bader_charge_e": -1.23, "levels": [{"eV": 0.77, "filling": 0.0, "share_on_the_guest": 0.04, "share_within_3.2_A": 0.2}], "segregation_energy_eV": -0.11}}, {"form": "in place of Si, 3.5 Å from the plane", "such_places_per_nm2": 2.65, "r²SCAN": {"site_without_the_guest": {"neighbours": "4 Si at a mean 2.33 Å", "Voronoi_volume_A3": 19.3}, "guest_to_neighbours_A": {"Si": [2.37, 2.38, 2.38, 2.42]}, "guest_Voronoi_volume_A3": 20.4, "largest_move_of_the_host_A": 0.07, "guest_Bader_charge_e": -1.33, "levels": [], "segregation_energy_eV": -0.1}}, {"form": "in place of Si, 1.7 Å from the plane", "such_places_per_nm2": 2.65, "r²SCAN": {"site_without_the_guest": {"neighbours": "4 Si at a mean 2.39 Å", "Voronoi_volume_A3": 20.9}, "guest_to_neighbours_A": {"Si": [2.38, 2.42, 2.48, 2.56]}, "guest_Voronoi_volume_A3": 22.3, "largest_move_of_the_host_A": 0.11, "guest_Bader_charge_e": -1.07, "levels": [{"eV": 0.75, "filling": 0.0, "share_on_the_guest": 0.07, "share_within_3.2_A": 0.29}], "segregation_energy_eV": -0.07}}, {"form": "in place of Si, 3.8 Å from the plane", "such_places_per_nm2": 2.65, "r²SCAN": {"site_without_the_guest": {"neighbours": "4 Si at a mean 2.35 Å", "Voronoi_volume_A3": 20.6}, "guest_to_neighbours_A": {"Si": [2.4, 2.41, 2.43, 2.44]}, "guest_Voronoi_volume_A3": 22.0, "largest_move_of_the_host_A": 0.08, "guest_Bader_charge_e": -1.19, "levels": [], "segregation_energy_eV": -0.04}}, {"form": "in place of Si, 2.0 Å from the plane", "such_places_per_nm2": 2.65, "r²SCAN": {"site_without_the_guest": {"neighbours": "4 Si at a mean 2.38 Å", "Voronoi_volume_A3": 21.1}, "guest_to_neighbours_A": {"Si": [2.38, 2.42, 2.45, 2.52]}, "guest_Voronoi_volume_A3": 22.6, "largest_move_of_the_host_A": 0.09, "guest_Bader_charge_e": -1.1, "levels": [], "segregation_energy_eV": -0.04}}, {"form": "in place of Si, 1.0 Å from the plane (the roomiest site)", "such_places_per_nm2": 2.65, "r²SCAN": {"site_without_the_guest": {"neighbours": "4 Si at a mean 2.44 Å", "Voronoi_volume_A3": 22.6}, "guest_to_neighbours_A": {"Si": [2.47, 2.49, 2.53, 2.57]}, "guest_Voronoi_volume_A3": 24.3, "largest_move_of_the_host_A": 0.09, "guest_Bader_charge_e": -0.85, "levels": [{"eV": 0.76, "filling": 0.0, "share_on_the_guest": 0.06, "share_within_3.2_A": 0.26}], "segregation_energy_eV": 0.02}}], "lowest_form": {"segregation_energy_eV": {"r²SCAN": -0.19, "HSE06": -0.18, "DD-PBE0": -0.17, "PBEsol": -0.17}, "agreement": "The methods agree on the sign. In r²SCAN, HSE06, DD-PBE0 and PBEsol the boundary binds the guest. They span 0.02 eV, or 11% of the largest."}, "structure": {"about": "The lowest form at the boundary, relaxed in r²SCAN, in Å, from the guest outwards. The boundary is normal to z.", "cell": [[10.888, 0.0, 0.0], [5.444, 13.88, 0.0], [0.0, 0.0, 31.462]], "atoms": "As 0.00 0.00 0.00; Si 1.28 1.30 -1.51; Si -0.96 1.80 1.25; Si -1.81 -1.37 -0.84; Si 1.80 -1.52 0.73; Si -0.32 -3.06 -1.69; Si 2.51 -0.35 -2.56; Si -1.44 0.71 3.26; Si 0.71 -3.59 0.41; Si 2.62 2.68 -0.07; Si 0.85 3.38 1.45; Si -0.26 2.40 -2.92; Si 2.31 -0.99 2.94; Si -2.85 2.69 -0.10; Si -2.93 -0.32 -2.57; Si 3.69 -1.34 -0.82; Si -3.70 -1.45 0.73; Si 1.07 -2.02 -3.38; Si 0.43 -0.37 4.27; Si -1.53 0.75 -4.07; Si -3.14 -1.01 2.94; Si -4.20 1.28 -1.49; Si -1.72 3.94 -1.82; Si -1.05 -4.27 1.96; Si 4.52 1.77 1.23; Si -0.22 -0.93 -5.04; Si 4.01 0.73 3.25; Si -2.16 -3.01 3.69; Si 5.44 0.01 0.00; Si 1.91 3.89 3.56; Si -0.18 5.49 1.15; Si 3.91 0.75 -4.05; Si 3.73 3.93 -1.82; Si -1.51 -4.71 -2.91; Si 3.28 -3.01 3.68; Si -2.37 2.25 4.77; Si -0.84 -2.03 5.36; Si 2.51 -5.18 0.65; Si 1.09 3.37 -4.61; Si -4.37 -2.02 -3.37; Si -4.71 -3.57 0.41; Si -2.94 -5.18 0.65; Si -0.74 5.94 -1.06; Si 3.08 2.24 4.78; Si 1.71 0.73 5.93; Si 2.50 -3.61 -4.44; Si -3.54 3.89 3.55; Si 2.49 1.77 -5.64; Si 5.20 2.40 -2.92; Si -2.95 -3.61 -4.44; Si 2.40 4.91 -3.49; Si -2.10 5.61 2.68; Si -5.01 -0.37 4.26; Si 0.32 -5.67 3.35; Si -2.95 1.78 -5.64; Si 1.14 0.12 -6.64; Si -3.04 4.91 -3.49; Si -5.77 -3.07 -1.68; Si -1.61 -2.53 -6.08; Si -2.44 -6.23 -1.38; Si 1.81 -4.54 4.79; Si -3.74 0.73 5.92; Si 3.34 5.61 2.68; Si 1.13 6.57 -2.39; Si -0.92 3.34 6.31; Si 0.49 4.93 5.24; Si 6.29 3.38 1.46; Si -2.29 -0.90 6.89; Si 4.61 -2.02 5.35; Si 1.57 -6.93 1.88; Si 0.49 -3.57 6.48; Si -0.13 -6.21 -4.05; Si -3.63 -4.54 4.79; Si 3.84 -2.53 -6.08; Si -0.25 4.47 -6.17; Si -5.66 -0.93 -5.03; Si 3.16 -0.90 6.89; Si 4.71 5.93 -1.06; Si 5.27 5.49 1.15; Si 0.36 1.78 7.51; Si 1.20 -5.17 -5.64; Si -4.31 0.13 -6.64; Si -1.59 2.87 -7.23; Si -6.48 -4.26 1.95; Si -1.59 6.03 -5.02; Si -0.95 6.61 4.43; Si -3.87 -6.94 1.88; Si 2.47 -1.48 -7.70; Si -0.19 -4.09 -7.19; Si -0.23 1.22 -8.23; Si -5.12 -5.67 3.35; Si -2.97 -1.48 -7.70; Si 4.52 3.34 6.31; Si -0.96 0.14 8.55; Si 1.82 -2.47 8.04; Si 6.53 3.37 -4.61; Si 3.86 2.87 -7.23; Si 3.86 6.04 -5.02; Si -4.24 -5.17 -5.64; Si -2.34 -6.19 5.92; Si -6.95 -4.71 -2.91; Si -4.96 -3.57 6.47; Si 4.50 6.60 4.43; Si -0.93 -5.16 7.51; Si -3.63 -2.47 8.04; Si 5.19 4.47 -6.18; Si -5.58 -6.22 -4.06; Si 1.79 6.01 6.90; Si 5.94 4.93 5.24; Si -2.27 4.42 7.94; Si -1.64 -0.38 -9.26; Si 1.13 -3.04 -8.85; Si 6.58 6.57 -2.39; Si 1.12 5.51 -7.79; Si 3.17 4.42 7.95; Si 4.49 0.14 8.55; Si 1.77 2.86 9.06; Si 5.81 1.78 7.51; Si 0.45 -1.42 9.66; Si 5.22 1.22 -8.23; Si 2.53 -6.80 -6.68; Si -2.92 -6.80 -6.68; Si 2.51 3.92 -8.83; Si -5.64 -4.09 -7.19; Si 3.81 -0.38 -9.26; Si -2.94 3.92 -8.84; Si -7.88 -6.23 -1.38; Si 1.19 2.25 -9.81; Si -1.52 -5.72 -8.23; Si -3.68 2.86 9.06; Si -2.29 -4.07 9.10; Si -4.31 -3.04 -8.85; Si -2.36 1.22 10.10; Si 3.16 -4.07 9.10; Si -0.32 -1.92 -10.38; Si 3.09 1.22 10.09; Si 0.43 -6.81 8.51; Si -4.25 2.25 -9.81; Si -4.99 -1.42 9.66; Si -0.90 5.46 9.56; Si -6.37 -5.16 7.51; Si -0.94 -3.02 10.70; Si 2.59 -4.68 -9.82; Si 2.48 0.59 -10.95; Si -2.86 -4.68 -9.82; Si -2.96 0.59 -10.95; Si 0.44 3.90 10.72; Si 1.80 -0.34 11.30; Si -0.23 6.60 -9.43; Si -7.79 -6.19 5.92; Si 6.56 5.52 -7.79; Si 7.23 6.01 6.90; Si 1.80 -5.72 10.10; Si -1.65 5.01 -10.50; Si -0.21 3.33 -11.31; Si -3.65 -0.34 11.30; Si 4.54 5.46 9.56; Si -1.02 2.27 11.68; Si -5.01 -6.81 8.50; Si -5.76 -1.92 -10.38; Si -1.59 -3.58 -11.48; Si 1.01 -0.94 -12.05; Si -3.65 -5.72 10.10; Si -6.96 -5.72 -8.23; Si 3.80 5.01 -10.50; Si -1.47 1.72 -12.38; Si 0.38 -4.69 11.68; Si 3.86 -3.58 -11.48; Si 5.22 6.60 -9.43; Si 1.21 -6.19 -10.96; Si 4.43 2.27 11.68; Si -2.23 -1.93 12.37; Si -6.38 -3.02 10.70; Si 5.88 3.90 10.72; Si 0.36 0.75 12.83; Si -4.44 -0.94 -12.05; Si 5.24 3.33 -11.31; Si 3.22 -1.93 12.37; Si -2.24 6.56 11.13; Si 3.97 1.72 -12.38; Si -4.23 -6.19 -10.96; Si 1.98 -2.94 -12.80; Si 3.21 6.56 11.13; Si 0.29 -4.66 -12.49; Si 1.89 5.02 12.25; Si -5.07 -4.69 11.68; Si -3.46 -2.94 -12.80; Si 1.78 -3.61 13.17; Si -0.11 0.32 -13.78; Si 0.95 4.33 -13.06; Si 2.38 6.05 -12.19; Si -5.09 0.75 12.83; Si -3.06 6.05 -12.19; Si -2.29 3.36 13.34; Si -0.81 -0.89 14.05; Si 3.16 3.36 13.34; Si -3.67 -3.61 13.17; Si -5.16 -4.67 -12.49; Si -0.91 -6.34 12.81; Si 2.72 2.99 -13.86; Si -2.73 2.99 -13.86; Si 1.28 2.28 14.35; Si 5.33 0.32 -13.78; Si 4.63 -0.89 14.05; Si -4.16 2.28 14.35; Si 7.33 5.02 12.25; Si 0.56 6.00 13.92; Si 0.62 -2.61 14.93; Si 6.39 4.32 -13.06; Si -0.41 4.00 14.67; Si 1.79 1.23 -15.08; Si -0.97 4.45 -14.58; Si -2.40 -5.22 14.25; Si 2.54 -2.49 -15.02; Si -1.88 -0.38 -15.32; Si 3.04 -5.22 14.25; Si -2.90 -2.49 -15.02; Si -3.66 1.23 -15.08; Si -0.22 -5.71 -14.51; Si -6.35 -6.34 12.81; Si 3.56 -0.38 -15.32; Si -1.99 6.56 -14.28; Si 4.47 4.45 -14.58; Si -4.83 -2.61 14.93; Si 5.03 4.00 14.67; Si 3.45 6.56 -14.28; Si -1.15 -3.95 15.72; Si 6.01 6.00 13.91; Si -5.66 -5.71 -14.51; Si 1.68 -6.62 15.65; Si -3.76 -6.62 15.65; Si -6.59 -3.95 15.72"}, "run_times": ["relaxations with the learned potential PET-MAD, which propose the guest's sites, 2 runs (216 to 232 atoms): 64 to 172 s each on 16 vCPUs (AMD EPYC).", "r²SCAN relaxation, 37 runs (216 to 232 atoms): 84 to 414 s each on 8 vCPUs (AMD EPYC).", "drawing starts for a learned potential, 2 runs (216 to 232 atoms): 3 to 8 s each on 4 vCPUs (AMD EPYC, Intel Xeon).", "relaxations with a learned potential, and not DFT, 2 runs (216 to 232 atoms): 2 to 9 s each on one shared H100.", "r²SCAN single point, with a search for lower electronic states, in the DFT code, 9 runs (216 to 232 atoms): 13 to 23 s each on one H200.", "r²SCAN single point, with a search for lower electronic states, in the DFT code, 7 runs (232 atoms): 224 to 376 s each on 16 vCPUs (AMD EPYC).", "r²SCAN band edges of the perfect crystal (2 atoms): 3 s on 16 vCPUs (AMD EPYC).", "HSE06 stresses of the perfect crystal, for its lattice, in the DFT code (2 atoms): 7 s on 16 vCPUs (AMD EPYC).", "HSE06 single point, with a search for lower electronic states, in the DFT code (232 atoms): 33 s on one H100.", "HSE06 single point, with a search for lower electronic states, in the DFT code, 2 runs (232 atoms): 27 to 30 s each on one H200.", "HSE06 band edges of the perfect crystal (2 atoms): 5 s on 16 vCPUs (AMD EPYC).", "r²SCAN electronic permittivity of the perfect crystal (2 atoms): 3 s on 16 vCPUs (AMD EPYC).", "DD-PBE0 stresses of the perfect crystal, for its lattice, in the DFT code (2 atoms): 12 s on 16 vCPUs (AMD EPYC).", "DD-PBE0 single point, with a search for lower electronic states, in the DFT code (232 atoms): 34 s on one H100.", "DD-PBE0 single point, with a search for lower electronic states, in the DFT code, 2 runs (232 atoms): 30 to 31 s each on one H200.", "DD-PBE0 band edges of the perfect crystal (2 atoms): 5 s on 16 vCPUs (AMD EPYC).", "PBEsol stresses of the perfect crystal, for its lattice, in the DFT code (2 atoms): 3 s on 16 vCPUs (AMD EPYC).", "PBEsol single point, with a search for lower electronic states, in the DFT code, in which at least one calculation stopped for want of memory, 2 runs: 380 to 406 s each on 8 vCPUs (AMD EPYC).", "PBEsol single point, with a search for lower electronic states, in the DFT code, 2 runs (232 atoms): 14 to 15 s each on one H200.", "PBEsol single point, with a search for lower electronic states, in the DFT code (232 atoms): 357 s on 8 vCPUs (AMD EPYC).", "PBEsol band edges of the perfect crystal (2 atoms): 3 s on 16 vCPUs (AMD EPYC)."]}